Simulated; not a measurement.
{"formula": "KSn2MoF8", "space_group": "P-1", "property": "refractive index and optical absorption", "method": {"name": "r²SCAN+U by independent particles, moved to HSE06's gap, without excitons, local fields, phonons or spin–orbit coupling", "program": "dft", "known_error": "We have no test on magnets, and in our tests on 54 other crystals with direct gaps over 1.2 eV, it missed the refractive index measured below the gap by 3% on average."}, "notes": ["In a magnet one shift for all transitions is crude, and those within an ion's own shell, which colour many such crystals, are missing.", "Spin–orbit coupling, which is left out, may change the gap and this spectrum.", "The onsets share the error of HSE06's gap. In our one test on a magnet of a 4d or 5d metal HSE06's gap was about 2 eV wider than the measured one, and in 44 magnetic insulators of 3d metals it missed by 0.7 eV on average.", "Coordinates of k are in the reciprocal axes of the conventional cell.", "The remaining notes are on the crystal's structure and ground state.", "The gap in r²SCAN+U may be too narrow, but a U on Mo or W can also open a gap in a crystal that is really a metal.", "r²SCAN+U can choose the wrong magnetic order, or give one to a crystal that really has none."], "caution": "The crystal's structure or ground state is in some doubt; see the notes after the results.", "structure": {"cell": {"a": 4.985, "b": 5.5, "c": 7.27, "alpha": 93.82, "beta": 86.62, "gamma": 86.28}, "sites": [["K", "1a", 0, 0, 0], ["Sn", "2i", 0.5, 0.5283, 0.736], ["Mo", "1b", 0, 0, 0.5], ["F", "2i", 0.1533, 0.7521, 0.2821], ["F", "2i", 0.311, 0.9356, 0.6684], ["F", "2i", 0.159, 0.2781, 0.3583], ["F", "2i", 0.4039, 0.2934, 0.0209]], "relaxed_in": "r²SCAN+U (U = 2.7 eV on Mo)", "starting_structure": "a calculated one from the Alexandria database"}, "values": {"refractive_index_at_long_wavelengths": 1.76, "electronic_permittivity": 3.1, "refractive_index_at_589_nm": 1.83, "refractive_index_at_589_nm_by_polarisation": {"at 32° from a": 1.71, "at 34° from b": 1.76, "nearly perpendicular to the ab plane": 2.0}, "birefringence_at_long_wavelengths": 0.208, "birefringence_at_589_nm": 0.29, "abbe_number": 15, "onset_of_direct_absorption_at_1_per_μm_eV": 3.66, "onset_above_band_gap_eV": 0.26, "onset_of_direct_absorption_at_10_per_μm_eV": 3.7, "direct_absorption_at_589_nm_per_μm": 0, "efficiency_of_an_ideal_solar_cell_0.5_μm_thick_by_direct_absorption_percent": 0.6}, "ground_state": {"method": "r²SCAN+U", "program": "dft", "energy_above_hull_meV_per_atom": 30, "magnetic_order": "ferromagnetic", "kind_of_order_is_decided_in_this_method": false}, "notes_on_the_results": {"notes": ["Every transition is moved up by 0.06 eV, which makes the least direct gap 3.66 eV, as in HSE06. The band gap in HSE06 is 3.40 eV, and without a phonon or the flip of a spin nothing is absorbed between the two.", "The transition across r²SCAN+U's least direct gap, at a point near k = (0.3, −0.22, 0.02), is allowed: its Kane energy 2|p|²/m is 1.46 eV, as a mean over polarisations.", "Some polarisation reaches 1 per μm at 3.66 eV, and at 4.11 eV all of them do, a spread of 0.45 eV. The first polarisation lies at 17° from c and the last at 20° from b, 89° apart.", "Up to 11 eV, the mean ε₂, smoothed by 0.1 eV, has peaks of 2.9 at 4.0 eV, 2.4 at 6.3 eV and 2.5 at 8.5 eV.", "The remaining notes are on the crystal's structure and ground state.", "The crystal's relaxation moved far from the starting structure.", "The magnetic order is undecided, since the lowest states are too close to rank with confidence.", "The gap depends on the order: in r²SCAN+U and on the same k-points, another state, with opposed spins and no net moment, has a gap that is 0.10 eV wider."]}, "run_times": {"this_property": ["HSE06 single point with band energies (12 atoms, 30 k-points, bands at 7 k-points, spin-polarised): 22 s on 16 vCPUs (Intel Xeon).", "PBEsol+U single point (12 atoms, 12 k-points, spin-polarised): 5 s on 4 vCPUs (Intel Xeon).", "HSE06 single point (12 atoms, 30 k-points, spin-polarised): 17 s on 16 vCPUs (Intel Xeon).", "r²SCAN+U single point with independent-particle optics (12 atoms, 216 k-points, 101 bands, k·p interpolation between the k-points, spin-polarised): 70 s on 16 vCPUs (Intel Xeon).", "r²SCAN+U single point with independent-particle optics (12 atoms, 216 k-points, 1 k-point for the optics, 28 empty bands, spin-polarised): 81 s on 16 vCPUs (Intel Xeon).", "Together these used 51 vCPU-minutes."]}}